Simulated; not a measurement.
{"material": "amorphous SiO₂/largely crystalline HfO₂ with an oxide layer of Nb", "family": "dipole layers between amorphous silica and largely crystalline hafnia", "design": {"dopant": "Nb", "codopant": null, "share": 50}, "added_cations_1e14_per_cm2": {"Nb": 7.26}, "method": "Learned potentials made this structure. NEP89 quenched the two films, and PET-MAD relaxed them, and then, with every mass set to 25 u, melted the middle of the stack at 5000 K, held it at 3200 K for 4.5 ps, cooled it to 1400 K in 9 ps and then to 100 K, and relaxed it. r²SCAN at 500 eV (PAW, Γ point, dipole correction) then relaxed it for up to 12 steps, towards 0.12 eV/Å. Atoms tagged 0 stayed where the potentials put them, and those tagged 2 moved as one body. The undoped stacks' and crystalline oxides' values were calculated beforehand in the DFT code, with the same PAW files. A threshold shift is the vacuum step of a blank, which is the same stack with a layer of HfO₂, less this stack's.", "check_against_measurements": "This method missed its check: for six elements, differences between mean shifts were 0.32 V off, where 0.25 was allowed and predicting no change gives 0.44. That supports a large change's direction, and not its size. The other quantities are unchecked. No measured shift was compared for Nb.", "limits": "There is no silicon channel, gate metal or fixed charge, and the layer was put at the interface by hand. The potentials have no explicit long-range electrostatics. PET-MAD's energies favour large dipoles more than r²SCAN's do, so it probably exaggerates differences between layers. The slab's free faces can set its gap. The melt's height is fixed by an assumed volume for each oxide, which the added thickness mostly repeats.", "note": "This is one small glass. Its step scatters from glass to glass by 0.6 to 1.2 V, depending on the layer, so only the mean of many is a prediction. A state's shares are as the DFT code divides it among the atoms, and another division would give other shares.", "zero_of_the_shifts": "The blank only adds HfO₂ to HfO₂, which should shift nothing, yet its vacuum step lies 0.26 ± 0.05 V from that of the stack with no layer, for an unknown cause. So the zero of these shifts is unsure by about that much, and those from the blank were mostly more negative than the measured ones. This layer's mean shift is negative from the blank and positive from the stack with no layer, so the calculation doesn't show which way it moves a threshold.", "threshold_shift_of_all_cells_V": {"mean": -0.194, "standard_error": 0.054, "cells": 128, "mean_from_the_stack_with_no_layer": 0.071}, "r2SCAN": {"vacuum_step_hafnia_less_silica_eV": -1.081, "slab_gap_eV": 3.214, "highest_filled_state_shares": {"O": 0.95, "Si": 0.0, "Hf": 0.04, "Nb": 0.0}, "lowest_empty_state_shares": {"O": 0.31, "Si": 0.01, "Hf": 0.0, "Nb": 0.68}, "threshold_shift_V": -0.71, "largest_force_left_eV_per_angstrom": 0.073, "dopants": {"Nb": {"effective_coordination_number": 4.55, "oxygen_bond_angstrom": 1.904, "share_of_its_oxygens_on_Si": 0.27, "share_of_its_oxygens_on_Hf": 0.47}}, "Si_O_Si_bridges": 44, "oxygens_on_one_Si": 8, "O_O_bonds": 0}, "structure_from_the_learned_potentials": {"cell_angstrom": [10.5, 10.5, 30.0], "elements": "O O Si O Si O Si O O O O Si O Si O O Si O O O O O O Si O O O O Si O O O Si Si Si O O Si O O Si O Si O O Si Si O O Si O Si Si O Si Si O O O O O O O O O O O Si O O Si Si Hf O O Hf O Hf Hf O O O O O O Hf O Hf O O O O O Hf Hf O Hf Hf O O Hf Hf O O Hf Hf Hf O O Hf O Hf O O O O O O Hf Hf O O O Hf O Hf O O O O O O O O O O O O Hf O O O Hf Hf O O O Nb O O O Nb O O O O Nb O Nb O Nb O O O Nb O Nb O O O Nb O", "tags": "1110001100010010101011111100111101111010010011000101000010111001101101012222221122122222112122221221112112112121112222121212112111211111211211211111111111111111111111111111", "positions_angstrom": [[7.264, 2.936, 10.579], [3.54, 5.424, 10.208], [1.038, 7.284, 11.428], [10.055, 2.446, 9.092], [4.059, 4.326, 6.142], [10.076, 6.903, 7.934], [3.467, 5.51, 11.847], [8.124, 1.384, 12.557], [9.13, 8.247, 6.055], [6.52, 6.773, 7.897], [8.006, 0.011, 5.987], [4.499, 0.306, 11.695], [5.602, 4.932, 6.076], [1.937, 6.441, 5.834], [1.373, 7.453, 9.856], [5.473, 0.71, 6.724], [6.022, 6.704, 11.261], [7.048, 4.171, 8.129], [7.317, 7.187, 12.131], [9.766, 10.467, 7.84], [8.915, 0.359, 10.255], [5.681, 7.851, 10.134], [3.826, 0.238, 10.239], [3.03, 1.496, 9.62], [3.628, 2.989, 9.757], [9.95, 6.869, 11.518], [3.003, 5.303, 5.296], [2.064, 6.485, 7.459], [9.061, 0.305, 11.833], [5.949, 2.863, 12.987], [1.317, 4.352, 9.26], [4.75, 6.46, 12.204], [3.913, 1.186, 6.568], [8.615, 7.762, 11.352], [7.472, 4.294, 9.717], [6.003, 0.762, 11.4], [2.014, 6.189, 12.115], [9.46, 9.825, 6.35], [6.542, 5.394, 10.449], [7.665, 1.368, 8.182], [1.809, 9.397, 6.092], [8.214, 7.936, 9.789], [6.841, 5.403, 7.074], [6.835, 9.361, 8.1], [8.971, 9.187, 12.153], [10.399, 3.804, 9.863], [6.793, 7.977, 8.956], [0.389, 10.054, 5.566], [3.007, 0.001, 5.859], [1.196, 3.372, 14.828], [3.948, 2.685, 5.85], [2.977, 4.353, 9.14], [1.074, 7.456, 8.295], [0.328, 6.162, 5.529], [9.141, 1.09, 8.856], [9.542, 6.713, 6.407], [0.268, 4.682, 14.868], [3.537, 4.511, 7.623], [1.328, 2.554, 13.408], [3.652, 4.185, 12.75], [9.062, 4.722, 9.74], [3.166, 1.264, 8.014], [1.465, 8.93, 7.654], [0.04, 3.363, 11.418], [4.335, 9.455, 12.587], [2.218, 7.992, 5.33], [9.173, 9.781, 14.675], [6.81, 2.085, 11.894], [8.254, 5.712, 6.294], [1.724, 1.586, 10.624], [6.946, 0.243, 7.23], [0.873, 2.07, 11.945], [9.914, 8.868, 24.267], [2.91, 2.37, 22.698], [8.159, 4.774, 24.693], [8.163, 0.96, 23.178], [9.908, 2.372, 22.695], [4.661, 0.96, 23.181], [4.655, 5.268, 19.185], [8.19, 1.283, 21.055], [2.91, 7.618, 22.681], [1.162, 10.012, 24.699], [7.037, 1.462, 18.816], [8.165, 10.016, 24.699], [9.912, 5.091, 22.879], [6.413, 8.869, 24.271], [6.411, 10.345, 22.889], [1.164, 6.206, 23.161], [2.674, 9.293, 19.063], [8.102, 2.799, 16.683], [4.659, 10.016, 24.704], [1.207, 6.485, 20.996], [9.917, 7.618, 22.679], [2.912, 3.624, 24.279], [6.411, 3.627, 24.274], [8.16, 2.33, 24.65], [2.942, 2.726, 20.524], [9.91, 3.624, 24.277], [9.913, 10.345, 22.883], [4.782, 9.187, 17.723], [8.116, 9.255, 16.414], [8.083, 5.264, 18.987], [4.663, 2.328, 24.655], [8.188, 3.824, 20.506], [6.501, 7.847, 20.559], [1.162, 0.959, 23.177], [9.928, 2.727, 20.631], [10.084, 1.305, 19.182], [1.162, 7.57, 24.637], [9.891, 7.756, 20.615], [1.162, 4.768, 24.695], [1.267, 5.292, 19.221], [4.132, 0.916, 15.094], [4.808, 9.065, 20.407], [6.412, 5.092, 22.873], [8.165, 7.576, 24.632], [6.407, 2.371, 22.694], [2.914, 5.088, 22.881], [2.946, 7.857, 20.6], [8.163, 6.209, 23.159], [6.472, 6.524, 19.042], [4.663, 4.773, 24.695], [8.118, 6.49, 21.013], [2.912, 8.867, 24.269], [2.634, 1.217, 19.158], [8.364, 10.445, 19.365], [1.158, 2.325, 24.652], [4.691, 6.517, 20.978], [1.121, 1.295, 21.154], [6.647, 7.959, 15.781], [6.414, 7.621, 22.68], [1.193, 8.97, 21.099], [6.727, 0.464, 16.054], [2.91, 6.542, 19.129], [4.748, 1.349, 17.846], [0.049, 0.694, 12.33], [4.666, 7.575, 24.632], [10.052, 3.678, 18.612], [6.472, 2.638, 20.412], [2.912, 10.343, 22.885], [1.149, 3.809, 20.727], [4.71, 1.196, 20.729], [4.662, 6.207, 23.16], [1.098, 10.379, 19.714], [4.666, 6.1, 17.182], [2.796, 3.473, 15.153], [6.301, 3.969, 18.724], [9.705, 2.209, 17.303], [9.498, 7.869, 16.659], [7.334, 9.128, 18.328], [9.142, 0.386, 17.228], [5.001, 7.779, 16.561], [4.725, 3.766, 20.725], [0.164, 7.396, 14.479], [9.881, 6.265, 19.255], [0.525, 2.366, 15.984], [4.231, 0.027, 19.103], [10.053, 9.208, 19.179], [6.272, 1.972, 16.863], [5.422, 3.106, 15.542], [0.146, 9.065, 13.847], [8.649, 5.383, 16.996], [1.176, 8.687, 12.192], [8.123, 9.036, 20.85], [4.258, 2.834, 14.053], [2.952, 4.04, 18.939], [10.127, 6.14, 16.155], [3.816, 8.393, 15.169], [1.04, 5.837, 17.233], [3.71, 1.328, 12.723], [3.471, 9.984, 14.236], [1.626, 10.065, 14.547]]}, "structure_after_r2SCAN": {"cell_angstrom": [10.5, 10.5, 30.0], "elements": "O O Si O Si O Si O O O O Si O Si O O Si O O O O O O Si O O O O Si O O O Si Si Si O O Si O O Si O Si O O Si Si O O Si O Si Si O Si Si O O O O O O O O O O O Si O O Si Si Hf O O Hf O Hf Hf O O O O O O Hf O Hf O O O O O Hf Hf O Hf Hf O O Hf Hf O O Hf Hf Hf O O Hf O Hf O O O O O O Hf Hf O O O Hf O Hf O O O O O O O O O O O O Hf O O O Hf Hf O O O Nb O O O Nb O O O O Nb O Nb O Nb O O O Nb O Nb O O O Nb O", "tags": "1110001100010010101011111100111101111010010011000101000010111001101101012222221122122222112122221221112112112121112222121212112111211111211211211111111111111111111111111111", "positions_angstrom": [[7.492, 2.937, 10.488], [3.602, 5.434, 10.179], [1.104, 7.293, 11.414], [10.055, 2.446, 9.092], [4.059, 4.326, 6.142], [10.076, 6.903, 7.934], [3.547, 5.502, 11.82], [8.215, 1.379, 12.553], [9.13, 8.247, 6.055], [6.52, 6.773, 7.897], [8.006, 0.011, 5.987], [4.681, 0.312, 11.63], [5.602, 4.932, 6.076], [1.937, 6.441, 5.834], [1.408, 7.421, 9.837], [5.473, 0.71, 6.724], [6.096, 6.702, 11.27], [7.048, 4.171, 8.129], [7.377, 7.213, 12.141], [9.766, 10.467, 7.84], [9.01, 0.372, 10.272], [5.7, 7.832, 10.142], [3.894, 0.238, 10.236], [3.103, 1.505, 9.622], [3.738, 2.984, 9.734], [10.014, 6.907, 11.531], [3.003, 5.303, 5.296], [2.064, 6.485, 7.459], [9.181, 0.305, 11.854], [6.141, 2.99, 12.788], [1.385, 4.303, 9.271], [4.825, 6.442, 12.203], [3.913, 1.186, 6.568], [8.674, 7.798, 11.363], [7.574, 4.333, 9.682], [6.144, 0.828, 11.236], [2.101, 6.214, 12.099], [9.46, 9.825, 6.35], [6.642, 5.392, 10.464], [7.665, 1.368, 8.182], [1.809, 9.397, 6.092], [8.224, 7.953, 9.8], [6.841, 5.403, 7.074], [6.835, 9.361, 8.1], [9.05, 9.207, 12.159], [10.451, 3.791, 9.858], [6.793, 7.977, 8.956], [0.389, 10.054, 5.566], [3.007, 0.001, 5.859], [1.59, 3.521, 14.793], [3.948, 2.685, 5.85], [3.036, 4.338, 9.147], [1.074, 7.456, 8.295], [0.328, 6.162, 5.529], [9.141, 1.09, 8.856], [9.542, 6.713, 6.407], [0.76, 4.884, 14.855], [3.537, 4.511, 7.623], [1.494, 2.624, 13.415], [3.761, 4.142, 12.643], [9.159, 4.769, 9.686], [3.166, 1.264, 8.014], [1.465, 8.93, 7.654], [0.09, 3.365, 11.424], [4.652, 9.465, 12.539], [2.218, 7.992, 5.33], [9.586, 9.976, 14.594], [6.986, 2.108, 11.773], [8.254, 5.712, 6.294], [1.829, 1.632, 10.657], [6.946, 0.243, 7.23], [0.983, 2.124, 11.974], [10.82, 9.318, 24.211], [3.816, 2.821, 22.642], [9.065, 5.225, 24.638], [9.069, 1.411, 23.122], [10.814, 2.823, 22.639], [5.567, 1.411, 23.126], [5.58, 5.672, 19.207], [9.066, 1.691, 20.991], [3.817, 8.069, 22.626], [2.068, 10.463, 24.643], [8.096, 2.0, 18.654], [9.071, 10.467, 24.644], [10.818, 5.541, 22.823], [7.319, 9.32, 24.215], [7.317, 10.796, 22.833], [2.07, 6.656, 23.106], [3.534, 9.714, 19.026], [8.703, 3.134, 16.324], [5.565, 10.466, 24.648], [2.14, 6.924, 20.935], [10.823, 8.069, 22.623], [3.819, 4.074, 24.224], [7.318, 4.077, 24.219], [9.066, 2.781, 24.595], [3.798, 3.15, 20.463], [10.816, 4.075, 24.221], [10.82, 10.795, 22.827], [5.591, 9.462, 17.716], [8.835, 9.508, 16.469], [8.962, 5.661, 19.082], [5.569, 2.779, 24.599], [9.028, 4.265, 20.668], [7.42, 8.318, 20.455], [2.068, 1.41, 23.121], [10.748, 3.136, 20.564], [10.951, 1.703, 19.098], [2.068, 8.02, 24.581], [10.801, 8.184, 20.561], [2.068, 5.219, 24.639], [2.228, 5.79, 19.112], [4.565, 1.047, 15.082], [5.671, 9.482, 20.406], [7.318, 5.542, 22.818], [9.071, 8.027, 24.577], [7.313, 2.822, 22.639], [3.82, 5.539, 22.825], [3.833, 8.29, 20.558], [9.069, 6.66, 23.104], [7.333, 6.965, 18.98], [5.57, 5.223, 24.64], [9.008, 6.928, 20.926], [3.818, 9.318, 24.214], [3.557, 1.628, 19.124], [9.236, 10.844, 19.359], [2.064, 2.776, 24.596], [5.57, 6.947, 20.933], [2.01, 1.753, 21.086], [7.418, 8.178, 15.855], [7.32, 8.072, 22.625], [2.074, 9.422, 21.042], [7.38, 0.652, 15.925], [3.816, 7.032, 19.023], [5.699, 1.689, 17.864], [0.172, 0.73, 12.35], [5.572, 8.026, 24.577], [10.42, 4.009, 18.575], [7.359, 3.053, 20.363], [3.818, 10.794, 22.83], [1.952, 4.23, 20.487], [5.652, 1.59, 20.666], [5.568, 6.658, 23.104], [1.971, 10.828, 19.657], [5.513, 6.306, 17.17], [3.193, 3.568, 15.077], [7.222, 4.435, 18.807], [10.16, 2.552, 17.305], [10.334, 8.24, 16.607], [8.068, 9.496, 18.486], [9.8, 0.668, 17.217], [5.76, 8.007, 16.594], [5.589, 4.152, 20.712], [0.497, 7.463, 14.303], [10.803, 6.668, 19.213], [1.028, 2.597, 16.049], [5.115, 0.377, 19.083], [10.923, 9.627, 19.125], [6.992, 2.233, 16.6], [5.894, 3.212, 15.353], [0.534, 9.18, 13.802], [9.356, 5.785, 16.998], [1.293, 8.763, 12.055], [9.06, 9.458, 20.873], [4.594, 2.872, 13.977], [3.866, 4.485, 18.91], [10.811, 6.419, 16.117], [4.523, 8.558, 15.21], [1.802, 6.079, 17.125], [3.971, 1.316, 12.734], [3.958, 10.055, 14.25], [2.107, 10.01, 14.513]]}, "run_times": ["melt and quench of 2 cells with the learned potential PET-MAD, 64 runs (172 atoms): 2,460 to 5,323 s each on 4 vCPUs (AMD EPYC, Intel Xeon).", "r²SCAN relaxation, 128 runs (172 atoms): 103 to 619 s each on 16 vCPUs (AMD EPYC, Intel Xeon).", "HSE06 single point, 4 runs (172 atoms): 422 to 573 s each on 16 vCPUs (AMD EPYC)."]}